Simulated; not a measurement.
{"formula": "C11H9ClN4O4", "space_group": "P-1", "property": "electric field gradients and quadrupole couplings", "method": {"name": "r²SCAN+rVV10", "program": "dft", "known_error": "In our tests on 74 crystals, 83 quadrupole couplings of various elements lay typically 10% from the measured ones, and within 25% four times in five, though small ones can be far off."}, "notes": ["The gradients are for atoms at rest. Vzz is the tensor's principal value of largest size. A coupling is the size of eQVzz/h, for the isotope's tabulated quadrupole moment Q (Stone, IAEA, INDC(NDS)-0833, 2021). A site's number counts its element's sites in the structure's order.", "Our tests had no ²H, and no ¹⁴N in a molecule. Where water or a CH₃, NH₃ or NH₄ group turns, a measured coupling is an average, and can be far smaller.", "The remaining notes are on the crystal's structure and ground state.", "In a crystal of molecules, the gap in r²SCAN+rVV10 was typically 35 to 45% narrower than by G₀W₀ in our tests."], "caution": "Some of these results are doubtful; see the notes after them.", "structure": {"cell": {"a": 6.537, "b": 7.133, "c": 13.365, "alpha": 79.19, "beta": 90.83, "gamma": 72.46}, "sites": [["C", "2i", 0.0249, 0.2837, 0.3587], ["C", "2i", 0.0854, 0.7464, 0.4409], ["C", "2i", 0.1299, 0.2107, 0.5363], ["C", "2i", 0.1597, 0.7527, 0.3342], ["C", "2i", 0.1873, 0.2255, 0.4365], ["C", "2i", 0.184, 0.1168, 0.0223], ["C", "2i", 0.1911, 0.6726, 0.6227], ["C", "2i", 0.2267, 0.1256, 0.9217], ["C", "2i", 0.243, 0.6879, 0.5222], ["C", "2i", 0.3175, 0.9417, 0.8922], ["C", "2i", 0.3303, 0.7644, 0.055], ["H", "2i", 0.1089, 0.2466, 0.0553], ["H", "2i", 0.1869, 0.267, 0.8678], ["H", "2i", 0.18, 0.9275, 0.1638], ["H", "2i", 0.3148, 0.626, 0.6847], ["H", "2i", 0.3531, 0.1963, 0.4186], ["H", "2i", 0.3568, 0.5915, 0.1984], ["H", "2i", 0.3473, 0.937, 0.813], ["H", "2i", 0.4101, 0.6525, 0.5052], ["H", "2i", 0.4632, 0.4658, 0.0967], ["O", "2i", 0.0583, 0.6172, 0.815], ["O", "2i", 0.0734, 0.9096, 0.2676], ["O", "2i", 0.2757, 0.2349, 0.2387], ["O", "2i", 0.306, 0.6007, 0.3216], ["N", "2i", 0.0854, 0.3015, 0.2541], ["N", "2i", 0.2326, 0.9384, 0.0873], ["N", "2i", 0.3707, 0.7662, 0.9562], ["N", "2i", 0.3833, 0.5936, 0.1217], ["Cl", "2i", 0.3364, 0.1468, 0.6314]], "relaxed_in": "r²SCAN+rVV10", "starting_structure": "a measured one from the Crystallography Open Database"}, "values": {"sites": {"C1": {"Vzz_1e21_V_per_m2": -3.0, "asymmetry": 0.72}, "C2": {"Vzz_1e21_V_per_m2": 2.85, "asymmetry": 0.23}, "C3": {"Vzz_1e21_V_per_m2": -3.17, "asymmetry": 0.74}, "C4": {"Vzz_1e21_V_per_m2": 3.45, "asymmetry": 0.12}, "C5": {"Vzz_1e21_V_per_m2": 2.86, "asymmetry": 0.27}, "C6": {"Vzz_1e21_V_per_m2": -3.86, "asymmetry": 0.99}, "C7": {"Vzz_1e21_V_per_m2": 3.23, "asymmetry": 0.27}, "C8": {"Vzz_1e21_V_per_m2": 1.9, "asymmetry": 0.22}, "C9": {"Vzz_1e21_V_per_m2": 3.01, "asymmetry": 0.2}, "C10": {"Vzz_1e21_V_per_m2": 4.66, "asymmetry": 0.48}, "C11": {"Vzz_1e21_V_per_m2": 2.28, "asymmetry": 0.8}, "H1": {"Vzz_1e21_V_per_m2": 2.64, "asymmetry": 0.07, "isotope": "2H", "quadrupole_coupling_size_MHz": 0.183, "highest_NQR_line_MHz": 0.14}, "H2": {"Vzz_1e21_V_per_m2": 2.84, "asymmetry": 0.07, "isotope": "2H", "quadrupole_coupling_size_MHz": 0.197, "highest_NQR_line_MHz": 0.151}, "H3": {"Vzz_1e21_V_per_m2": 1.44, "asymmetry": 0.33, "isotope": "2H", "quadrupole_coupling_size_MHz": 0.099, "highest_NQR_line_MHz": 0.083}, "H4": {"Vzz_1e21_V_per_m2": 2.9, "asymmetry": 0.04, "isotope": "2H", "quadrupole_coupling_size_MHz": 0.201, "highest_NQR_line_MHz": 0.152}, "H5": {"Vzz_1e21_V_per_m2": 2.88, "asymmetry": 0.06, "isotope": "2H", "quadrupole_coupling_size_MHz": 0.199, "highest_NQR_line_MHz": 0.152}, "H6": {"Vzz_1e21_V_per_m2": 2.38, "asymmetry": 0.23, "isotope": "2H", "quadrupole_coupling_size_MHz": 0.165, "highest_NQR_line_MHz": 0.133}, "H7": {"Vzz_1e21_V_per_m2": 2.74, "asymmetry": 0.06, "isotope": "2H", "quadrupole_coupling_size_MHz": 0.189, "highest_NQR_line_MHz": 0.145}, "H8": {"Vzz_1e21_V_per_m2": 2.86, "asymmetry": 0.04, "isotope": "2H", "quadrupole_coupling_size_MHz": 0.197, "highest_NQR_line_MHz": 0.15}, "H9": {"Vzz_1e21_V_per_m2": 2.92, "asymmetry": 0.18, "isotope": "2H", "quadrupole_coupling_size_MHz": 0.202, "highest_NQR_line_MHz": 0.161}, "O1": {"Vzz_1e21_V_per_m2": -21.8, "asymmetry": 0.71, "isotope": "17O", "quadrupole_coupling_size_MHz": 13.5, "highest_NQR_line_MHz": 3.74}, "O2": {"Vzz_1e21_V_per_m2": -11.3, "asymmetry": 0.73, "isotope": "17O", "quadrupole_coupling_size_MHz": 7.0, "highest_NQR_line_MHz": 1.94}, "O3": {"Vzz_1e21_V_per_m2": -22.0, "asymmetry": 0.68, "isotope": "17O", "quadrupole_coupling_size_MHz": 13.6, "highest_NQR_line_MHz": 3.81}, "O4": {"Vzz_1e21_V_per_m2": -12.5, "asymmetry": 0.47, "isotope": "17O", "quadrupole_coupling_size_MHz": 7.71, "highest_NQR_line_MHz": 2.22}, "N1": {"Vzz_1e21_V_per_m2": -2.58, "asymmetry": 0.09, "isotope": "14N", "quadrupole_coupling_size_MHz": 1.28, "highest_NQR_line_MHz": 0.984}, "N2": {"Vzz_1e21_V_per_m2": 3.84, "asymmetry": 0.53, "isotope": "14N", "quadrupole_coupling_size_MHz": 1.9, "highest_NQR_line_MHz": 1.68}, "N3": {"Vzz_1e21_V_per_m2": -7.98, "asymmetry": 0.15, "isotope": "14N", "quadrupole_coupling_size_MHz": 3.95, "highest_NQR_line_MHz": 3.11}, "N4": {"Vzz_1e21_V_per_m2": -5.35, "asymmetry": 0.71, "isotope": "14N", "quadrupole_coupling_size_MHz": 2.64, "highest_NQR_line_MHz": 2.45}, "Cl": {"Vzz_1e21_V_per_m2": 35.8, "asymmetry": 0.12, "Vzz_axis": "towards a neighbouring C", "isotope": "35Cl", "quadrupole_coupling_size_MHz": 70.7, "highest_NQR_line_MHz": 35.4}}}, "ground_state": {"method": "r²SCAN+rVV10", "program": "dft", "energy_above_hull_meV_per_atom": 339, "magnetic_order": "none"}, "notes_on_the_results": {"notes": ["By Löwdin's projections, Cl's p orbital along the axis of Vzz holds 1.26 electrons, and the two across it 1.93 each on average. These counts move charge from anions to cations, so they compare only between sites with like neighbours, and to about 0.03 electron. In our tests such counts followed large changes of a gradient, but not always those of about 10%.", "Where the asymmetry is near 1, Vzz's sign and axis say little.", "The remaining notes are on the crystal's structure and ground state.", "Its volume ends 8% smaller than in the measured structure from which it began. The calculation leaves out thermal and zero-point expansion."]}, "run_times": {"this_property": ["r²SCAN+rVV10 single point with electric field gradients (58 atoms, 80 k-points): 31 s on 16 vCPUs (AMD EPYC).", "r²SCAN+rVV10 single point (58 atoms, 80 k-points): 47 s on 16 vCPUs (AMD EPYC).", "Together these used 21 vCPU-minutes."]}}